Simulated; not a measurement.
{"formula": "SrCuO2", "space_group": "Cmcm", "property": "a calculation that gave no result", "of": {"calculation": "a search for hops corrected by DFT", "settings": {"ion": "O", "by": "interstitial", "directions": 1}}, "method": {"name": "a search for hops corrected by DFT, for the crystal as relaxed in r²SCAN", "program": "UPET 0.3.1, and the DFT code"}, "notes": ["The remaining notes are on the crystal's structure and ground state.", "r²SCAN can choose the wrong magnetic order, or give one to a crystal that really has none."], "caution": "The crystal's structure or ground state is in some doubt; see the notes after the results.", "structure": {"cell": {"a": 3.591, "b": 16.225, "c": 3.913}, "sites": [["Sr", "4c", 0, 0.168, 0.25], ["Cu", "4c", 0, 0.4385, 0.25], ["O", "4c", 0, 0.3211, 0.25], ["O", "4c", 0, 0.5554, 0.25]], "relaxed_in": "r²SCAN", "starting_structure": "a calculated one from the Materials Project"}, "ground_state": {"method": "r²SCAN", "program": "dft", "energy_above_hull_meV_per_atom": 0, "magnetic_order": "antiferromagnetic"}, "notes_on_the_results": {"notes": ["No barrier is given for interstitial O, since one candidate hop's saddle wasn't reached or wasn't sought, and the learned potential's rough energy halfway along it leaves open that this hop gives a lower path. The search ran in the learned potential PET-OMat, in a supercell of 64 atoms that repeats every 9.7 Å, with the crystal's lattice held. The interstitial is made by adding O²⁻, against a uniform background charge. As the potential relaxes it in this supercell, without DFT, the interstitial can rest in several forms. Form A is at (0.00, 0.07, 0.75), with 2 Cu at 1.89 Å and 2 Sr at 2.43 Å. Form B, which is 0.52 eV higher, is at (0.23, 0.30, 0.25), with 1 O at 1.48 Å. Form C, which is 0.72 eV higher, is at (0.00, 0.28, 0.05), with 1 O at 1.45 Å. Energies are counted from the interstitial's lowest form, and the potential's values, in the same supercell, are in brackets. Those, and the lengths of the hops, come from structures that the potential relaxed and DFT didn't. The interstitial's hop calculated in r²SCAN is one from form A to form A, of 2.93 Å in the bc plane, with its saddle at 0.32 eV (0.59). The potential's own energies, on structures that it relaxed and DFT didn't, give 0.59 eV in this supercell. Taken as they stand, DFT's give a path along c at 0.32 eV. That figure fails a check, so it may be far off, and doesn't count as a value. In the supercell the potential has 0.59 eV for the saddle that limits its own easiest path, and on the same structures, with no atom moved, a second potential, MACE-MPA-0, has 0.66 eV.", "The remaining notes are on the crystal's structure and ground state.", "Without a U, the gap in r²SCAN of a compound with moments on an open d shell can be several times too narrow."]}, "run_times": {"this_calculation": ["The learned potential PET-OMat, relaxations and nudged elastic bands for an interstitial's hops (65 atoms, at least 14 paths, minima and saddles relaxed again with 321 atoms): 43 min on 16 vCPUs (Intel Xeon).", "The learned potential PET-OMat, finite-difference Hessian to precondition DFT's steps, 2 runs (65 atoms): 48 to 49 s each on 4 vCPUs (AMD EPYC).", "r²SCAN single point, 6 runs (65 atoms, 1 k-point, spin-polarised, charged cell): 31 s to 2.0 min each on 4 vCPUs, summing to 8.3 min.", "Together these used 12 vCPU-hours."]}}